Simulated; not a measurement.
{"formula": "Cu2ZnSiTeS3", "space_group": "Cm", "property": "point defect", "of": {"defect": "N on Te's site"}, "method": {"name": "HSE06 supercell at one k-point, with the atoms held where r²SCAN left them after a search in PBEsol, and corrected for its size", "program": "VASP 6.6.1, with our DFT code for the band gap and the permittivities, and pydefect 0.10.1 for the correction"}, "notes": ["Charges from +1 to −1 were calculated, in a supercell of 48 atoms whose images lie 10.1 Å apart. There, at one mean-value k-point, away from Γ, VASP relaxed eight defect structures with PBEsol, and then, with r²SCAN, the best at each charge that the defect held. A relaxation stops, often at its first step in the second functional, once it is predicted to gain under 4 meV more in the first or 8 meV in the second, and that gain is counted. One that runs out of steps may have up to 50 meV left. The size correction (after Kumagai and Oba) uses a static permittivity of 9.5 to 10.7 by axis.", "Only the nearest neighbours are listed, so longer bonds may be left out.", "A shallow level's depth isn't the hybrid's own, since the model takes its mass and permittivity from the study in r²SCAN.", "The remaining notes are on the crystal's structure and ground state.", "r²SCAN puts Cu's and Ag's filled d levels too high, so such a compound's gap is typically 0.6 to 1.1 eV too narrow, and can close."], "caution": "Some of these results are doubtful; see the notes after them.", "values": {"host_band_gap_eV": 1.85, "stable_charges": [0, -1], "transition_levels": [{"charges": "0/-1", "above_valence_band_eV": 0.11, "below_conduction_band_eV": 1.74, "kind": "shallow acceptor"}]}, "structure": {"cell": {"a": 7.723, "b": 7.565, "c": 6.612, "beta": 124.77}, "sites": [["Cu", "4b", 0, 0.2187, 0], ["Zn", "2a", 0.4912, 0, 0.46], ["Si", "2a", 0.9632, 0, 0.4617], ["Te", "2a", 0.3554, 0, 0.7403], ["S", "2a", 0.8618, 0, 0.7052], ["S", "4b", 0.3581, 0.2681, 0.2246]], "relaxed_in": "r²SCAN", "starting_structure": "a calculated one from the Open Quantum Materials Database"}, "ground_state": {"method": "r²SCAN", "program": "our DFT code", "energy_above_hull_meV_per_atom": 50, "magnetic_order": "none"}, "notes_on_the_results": {"notes": ["VASP then ran HSE06 on two of the defect's structures and on the perfect cell, with the atoms held. Those are the states that were stable in r²SCAN or might become so, and the hybrid hasn't tested any other charge. The valence-band top is the perfect cell's highest level, moved by r²SCAN's step from its k-point to the true top, and the gap of 1.8 eV is HSE06's by our DFT code. These values leave out spin–orbit coupling, which hardly changes the ground state's gap.", "As the Fermi level rises through the gap, the defect's charge goes from 0 to −1. (0/−1) is shallow: no deeper state of its hole was found, and a hydrogen-like model with a calculated band mass of 0.81 free-electron masses binds it by roughly 0.11 eV. No positive state was found to be stable in the gap.", "Counting from the valence-band top, the study from r²SCAN's energies, in the same gap, has (0/−1) shallow, about 0.11 eV from the valence-band top by a hydrogen-like model.", "At a charge of −1, it has 1 Si at 1.70 Å, 1 Zn at 1.99 Å and 2 Cu at 2.00 Å, where Te had 1 Si at 2.49 Å, 2 Cu at 2.56 Å and 1 Zn at 2.60 Å, and lies 0.4 Å off the site, and 2 Cu atoms have moved 0.8 Å towards the defect's site.", "In HSE06 some of the charge is in a band at a charge of 0, so that state is left out.", "These further numbers aren't settled. A state at a charge of 0 isn't counted, since some of the charge is in a band. If it is counted, then by HSE06's own states, at 0 and −1, (0/−1) lies 0.24 eV above the valence-band top. The energy of so spread a hole depends on the cell. At its one k-point, the perfect crystal's highest filled level lies 0.04 eV below the valence-band top, and the hole gains up to 0.14 eV by exchange with itself."], "on_the_method": {"known_error": "Only two deep acceptors' levels were checked, which were 0.06 and 0.13 eV deeper than measured."}}, "run_times": {"this_property": ["Our DFT code, r²SCAN single point (8 atoms, 60 k-points): 8 s on 4 vCPUs (AMD EPYC).", "Our DFT code, HSE06 single point with band energies (8 atoms, 100 k-points, bands at 3 k-points): 75 s on 16 vCPUs (AMD EPYC).", "Our DFT code, r²SCAN single point with band energies (8 atoms, 128 k-points, bands at 4 k-points): 14 s on 4 vCPUs (AMD EPYC).", "Our DFT code, r²SCAN DFPT Γ-point phonons, permittivity and Born charges with their ground state (8 atoms, 128 k-points, further k-points of its own for the field's response): 55 s on 16 vCPUs (AMD EPYC).", "pydefect, finite-size charge corrections, 8 runs: 2 s each on 4 vCPUs, summing to 16 s.", "Its runs, timed or not, include those on the perfect crystal, and the semilocal search for the defect's structures."]}}